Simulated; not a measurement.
{"formula": "Y6GeTe2S3", "space_group": "C2/m", "property": "Bader charges", "method": {"name": "r²SCAN, with Bader's analysis of the density", "program": "our DFT code", "known_error": "In our tests on over 100 crystals, our DFT code's and VASP's mean charges of an element differed by 0.01 e in the median, and by about 0.3 e at most, in perchlorates, where our DFT code's match a calculation with all the electrons."}, "notes": ["Sites are numbered by element in the order of the structure's list, and are given only where an element's atoms differ by 0.05 e or more.", "A Bader charge is not an oxidation state: in a salt it's usually smaller, and in an alloy it also counts how the atoms share the space.", "Our own script averages the atoms' charges, and gives any maximum of the density on a bond between two like atoms of a non-metal or metalloid to those atoms.", "Electrons between the atoms, as in an electride, count as an atom's unless the density has a maximum there.", "The values leave out spin–orbit coupling."], "structure": {"cell": {"a": 7.137, "b": 12.337, "c": 7.11, "beta": 109.56}, "sites": [["Y", "4i", 0.2155, 0, 0.7248], ["Y", "8j", 0.2449, 0.1542, 0.2737], ["Ge", "2a", 0, 0, 0], ["Te", "4g", 0, 0.3344, 0], ["S", "2d", 0, 0.5, 0.5], ["S", "4h", 0, 0.1746, 0.5]], "relaxed_in": "r²SCAN", "starting_structure": "a calculated one from the Alexandria database"}, "values": {"mean_charges_e": {"Y": 1.7, "Ge": -2.18, "Te": -1.46, "S": -1.7}, "charges_of_unlike_sites_e": {"Y1": 1.66, "Y2": 1.72}, "mean_basin_volumes_Å3": {"Y": 16.2, "Ge": 34.4, "Te": 38.6, "S": 28.6}}, "ground_state": {"method": "r²SCAN", "program": "our DFT code", "energy_above_hull_meV_per_atom": 48, "magnetic_order": "none"}, "run_times": {"this_property": ["Our DFT code, r²SCAN single point with Bader charges (12 atoms, 288 k-points): 12 s on 16 vCPUs (AMD EPYC)."]}}